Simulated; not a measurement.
{"formula": "BiSnSbO6", "space_group": "P-31c", "property": "point defect", "of": {"defect": "Nb on Sn's site"}, "method": {"name": "r²SCAN supercell at one k-point, searched from several starting structures in PBEsol, relaxed in VASP, given its energies by single points in our DFT code, corrected for its size, and set against HSE06's band edges", "program": "VASP 6.6.1 for the supercells' structures, with our DFT code for their energies, our DFT code for the band edges and the permittivity, and pydefect 0.10.1 for the correction", "known_error": "Twenty donors' levels were 0.15 eV from measured ones on average, but the seven deeper than 0.1 eV were 0.4 off and the worst 1.4; formation energies were 0.5 eV off for Schottky and Frenkel pairs, nearly all in halides, and a like calculation of neutral oxygen vacancies was 0.8 eV off. All those tests but the oxygen vacancies' had VASP's energies for the supercells, and not our DFT code's. The cells weren't relaxed again in our DFT code, which would usually change the energies only slightly. A capture's relaxation and emission peak are more sensitive to that."}, "notes": ["Charges from +1 to −1 were calculated, in a supercell of 72 atoms whose images lie 9.9 Å apart. There, at one mean-value k-point, away from Γ, VASP relaxed eleven defect structures with PBEsol, and then, with r²SCAN, the best at each charge that the defect held. A relaxation stops, often at its first step in the second functional, once it is predicted to gain under 4 meV more in the first or 8 meV in the second, and that gain is counted. One that runs out of steps may have up to 50 meV left. The size correction (after Kumagai and Oba) uses a static permittivity of 23 to 24 by axis.", "Where Nb has a partly filled d or f shell, its levels are less sure, since r²SCAN misplaces such a shell.", "Each charge's spin was chosen at a k-point that splits degenerate levels, and in PBEsol unless another came close there, so a higher one may be the true one. Only the nearest neighbours are listed, so longer bonds may be left out. In such a compound of Bi, HSE06's gap may be too wide as well as too narrow, and the levels' depths err with it. The edges' error also passes into the formation energies of charged states, and of those with a shallow or localised carrier.", "The remaining notes are on the crystal's structure and ground state.", "With spin–orbit coupling a gap in r²SCAN is usually too narrow, so it needn't be nearer the real one than the gap without."], "caution": "Some of these results are doubtful; see the notes after them.", "values": {"host_band_gap_eV": 3.44, "stable_charges": [1, 0, -1], "transition_levels": [{"charges": "+1/0", "above_valence_band_eV": 2.56, "below_conduction_band_eV": 0.88, "kind": "electron localised at the defect"}, {"charges": "0/-1", "above_valence_band_eV": null, "below_conduction_band_eV": null}], "formation_energy_with_fermi_level_at_valence_band_top_eV": {"+1": -1.54, "0": 1.02, "-1": 4.27}, "formation_energy_with_fermi_level_in_mid_gap_eV": 0.18, "growth_for_these_energies": {"favours_the_defect": "most", "chemical_potentials_from_elements_at_0_K_eV": {"Nb": -5.91, "Sn": -2.25}, "in_equilibrium_with": ["the phases into which the crystal would decompose, in its place", "solid SnO₂ from the Materials Project", "solid BiSbO₄ from the Materials Project", "solid BiNbO₄ from the Materials Project", "solid NbSbO₄ from the Materials Project"]}, "unpaired_electrons": {"+1": 0, "0": 1, "-1": 0}, "capture_of_a_carrier": {"charge_before": 0, "captures": "hole", "zero_phonon_line_eV": 2.56, "relaxation_energy_eV": 0.82, "mean_phonon_energy_meV": 67, "huang_rhys_factor": 12.3, "classical_barrier_to_nonradiative_capture_eV": 0.92, "emission_peak_if_radiative_eV": 1.74, "emission_width_at_300_K_eV": 0.6}}, "structure": {"cell": {"a": 5.359, "c": 9.925}, "sites": [["Bi", "2b", 0, 0, 0], ["Sn", "2c", "1/3", "2/3", 0.25], ["Sb", "2d", "2/3", "1/3", 0.25], ["O", "12i", 0.0104, 0.3699, 0.6395]], "relaxed_in": "r²SCAN", "starting_structure": "a calculated one from the Alexandria database"}, "ground_state": {"method": "r²SCAN", "program": "our DFT code", "energy_above_hull_meV_per_atom": 29, "magnetic_order": "none"}, "notes_on_the_results": {"notes": ["Aligned by the mean electrostatic potential, HSE06's valence-band top lies 0.48 eV below r²SCAN's, and its conduction-band bottom 0.21 eV above r²SCAN's, whose gap is 2.75 eV with the supercell's settings. These values leave out spin–orbit coupling, which narrows the ground state's gap by 0.38 eV. Unless it is said below, a deep level stays put while those edges move, so its depth changes by that edge's shift.", "The formation energies and levels are from single points in our DFT code with r²SCAN, at the same k-point, on the structures that VASP relaxed: the perfect cell's and the defect's at charges of +1, 0 and −1, and also as the trapped electron distorts it. The elements' energies are our DFT code's too, as the chemical potentials are. The structures, the spins, the orbitals that decide which states count and the relaxation that follows a capture are VASP's. So are r²SCAN's own gap and band edges above.", "At the level (+1/0) the electron is localised on a single Nb (one with 6 O neighbours). Its energy is taken from the orbital that it fills, in the distorted cell with that orbital empty, since r²SCAN would spread it out, and moves with the conduction-band bottom from r²SCAN to HSE06. The level (0/−1) isn't settled, since if the localised electron comes out too deep, it comes out too near the conduction band. The crossing (+1/−1) doesn't depend on that, and lies 2.91 eV above the valence-band top.", "At a charge of +1, it has 6 O at 2.02 Å, where Sn had 6 O at 2.07 Å. At a charge of −1, it has 6 O at 1.89 to 2.15 Å, where Sn had 6 O at 2.07 Å. At a charge of 0 the defect has the localised electron. 76% of its orbital is on one Nb. The Nb's 6 bonds to O, of 2.02 Å, lengthen by between 0.00 and 0.13 Å.", "These energies put the crystal 29 meV per atom above its competing phases of other formulas, which is within the functional's error, so it is taken as level with them, which narrows the chemical potentials' range or fixes them.", "At a charge of 0 the defect can capture a hole from the valence-band top, which frees 2.56 eV. The atoms then move, by 2.1 amu^½ Å in mass-weighted distance, and give 0.82 eV to phonons, so the emission peaks at 1.74 eV. Of that relaxation, 0.36 eV is the correction for the cell's size, mostly for the ions' polarisation beyond it. The motion and its forces are only those within the cell. By the forces that set off that motion, the phonons' mean energy is 67 meV, and so the Huang–Rhys factor is 12. That makes the band 0.55 eV wide at half its height in the cold, and 0.60 eV at 300 K. The two states' parabolas cross 0.92 eV up, which is the classical barrier to capture without light. Any error in HSE06's gap passes into these energies. Stiff modes rule the phonons' mean energy, so the Huang–Rhys factor is a lower bound. This isn't the light of a transition within Nb's own d or f shells, which wasn't calculated. In our tests in GaN, this method's emission peaks were 0.15 to 0.9 eV too low.", "These numbers aren't settled, and are only for information. Counted from the valence-band top, the runs put the level (0/−1) at 3.25 eV.", "O₂ is taken as no richer than at 1000 K and 1 bar, and all else is at 0 K. With the Fermi level less than 1.54 eV above the valence-band top its energy is below zero, so it would form until it had pushed the Fermi level back.", "The remaining notes are on the crystal's structure and ground state.", "Without spin–orbit coupling, a wide gap in r²SCAN of an oxide of Bi is typically within about 10% of the measured edge of absorption."]}, "run_times": {"this_property": ["Our DFT code, r²SCAN single point, 6 runs: from 13 s (18 atoms, 48 k-points) to 60 s (72 atoms, 1 k-point, spin-polarised) on 4 vCPUs, summing to 2.6 min.", "Our DFT code, HSE06 single point (18 atoms, 48 k-points): 42 s on 16 vCPUs (AMD EPYC).", "Our DFT code, r²SCAN single point with band energies (18 atoms, 75 k-points, bands at 4 k-points): 10 s on 4 vCPUs (AMD EPYC).", "Our DFT code, r²SCAN DFPT Γ-point phonons, permittivity and Born charges with their ground state (18 atoms, 48 k-points, further k-points of its own for the field's response): 47 s on 16 vCPUs (AMD EPYC).", "pydefect, finite-size charge corrections, 16 runs: 2 to 5 s each on 4 vCPUs, summing to 38 s.", "Our DFT code, r²SCAN single point with band energies (18 atoms, 75 k-points, bands at 14 k-points): 11 s on 4 vCPUs (Intel Xeon).", "Its runs, timed or not, include those on the perfect crystal, and any on an element, but not those behind its hull of competing phases."]}}